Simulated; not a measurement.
{"formula": "Ba2SrWO6", "space_group": "C2/m", "property": "point defect", "of": {"defect": "W vacancy"}, "method": {"name": "r²SCAN supercell at one k-point, searched from several starting structures in PBEsol, corrected for its size, and set against HSE06's band edges", "program": "VASP 6.6.1, with our DFT code for the band edges and the permittivity, and pydefect 0.10.1 for the correction"}, "notes": ["Charges from +4 to −6 were calculated, in a supercell of 60 atoms whose images lie 10.4 Å apart. There, at one mean-value k-point, away from Γ, VASP relaxed 86 defect structures with PBEsol, and then, with r²SCAN, the best at each charge that the defect held. A relaxation stops, often at its first step in the second functional, once it is predicted to gain under 4 meV more in the first or 8 meV in the second, and that gain is counted. One that runs out of steps may have up to 50 meV left. The size correction (after Kumagai and Oba) uses a static permittivity of 19 to 31 by axis.", "The band edges are HSE06's, by our DFT code, 4.3 eV apart. Aligned by the mean electrostatic potential, HSE06's valence-band top lies 0.72 eV below r²SCAN's, and its conduction-band bottom 0.35 eV above r²SCAN's, whose gap is 3.23 eV with the supercell's settings. These values leave out spin–orbit coupling, which narrows the ground state's gap by 0.02 eV. Unless it is said below, a deep level stays put while those edges move, so its depth changes by that edge's shift.", "Each charge's spin was chosen at a k-point that splits degenerate levels, and in PBEsol unless another came close there, so a higher one may be the true one. Only the nearest neighbours are listed, so longer bonds may be left out.", "The remaining notes are on the crystal's structure and ground state.", "In a wide-gap oxide of Ti, V, Nb, Ta, Mo or W, the gap in r²SCAN is typically 0 to 15% below the measured edge of absorption, by our tests."], "caution": "Some of these results are doubtful; see the notes after them.", "values": {"stable_charges": null, "transition_levels": null}, "structure": {"cell": {"a": 10.444, "b": 6.036, "c": 6.138, "beta": 125.03}, "sites": [["Ba", "4i", 0.2477, 0, 0.7409], ["Sr", "2a", 0, 0, 0], ["W", "2d", 0, 0.5, 0.5], ["O", "4i", 0.2815, 0, 0.2089], ["O", "8j", 0.0404, 0.2749, 0.3233]], "relaxed_in": "r²SCAN", "starting_structure": "a calculated one from the Materials Project"}, "ground_state": {"method": "r²SCAN", "program": "our DFT code", "energy_above_hull_meV_per_atom": 0, "magnetic_order": "none"}, "notes_on_the_results": {"notes": ["The defect's levels aren't settled, since at a charge of +4 and −4 the whole cell rearranged. Started from the same rearrangement, the perfect supercell gains nothing that matters in PBEsol, so the rearrangement is the defect's own, and reaches too far for this cell.", "The study goes on without counting those runs of the defect, so none of the numbers below is settled. As the Fermi level rises through the gap, the defect's charge goes from +3 to +2, then +1, then −2, then −4, then −6. (+3/+2) lies 1.24 eV above the valence-band top and 3.06 eV below the conduction-band bottom. (+2/+1) lies 1.80 eV above the valence-band top and 2.50 eV below the conduction-band bottom. (+1/−2) lies 2.30 eV above the valence-band top and 1.99 eV below the conduction-band bottom. It takes more than one electron at once (negative U), and there the charge 0 lies 0.24 eV higher and −1 lies 0.03 eV higher. (−2/−4) lies 2.96 eV above the valence-band top and 1.34 eV below the conduction-band bottom. It takes more than one electron at once (negative U), and there the charge −3 lies 0.38 eV higher. (−4/−6) lies 3.08 eV above the valence-band top and 1.22 eV below the conduction-band bottom. It takes more than one electron at once (negative U), and there the charge −5 lies 0.15 eV higher.", "At a charge of −6, its 6 nearest O (at first 1.93 Å away) move about 0.35 Å outwards. At a charge of −4, one O atom nearby moves 1.1 Å, and then has 1 O at 1.47 Å, while 2 other O atoms move 0.7 to 0.8 Å. At a charge of −2, one O atom nearby moves 1.1 Å, and then has 1 O at 1.49 Å, while 2 other O atoms move 0.8 to 0.9 Å, and 4 atoms have between them formed 2 O–O bonds of 1.49 Å. At a charge of +1, with one unpaired electron and 76% of the atoms' spin on four O, one O atom nearby moves 1.1 Å, and then has 1 O at 1.44 Å, while 5 other O atoms move 0.6 to 1.0 Å, and 6 atoms have between them formed 3 O–O bonds of 1.41 to 1.44 Å. At a charge of +2, with two unpaired electrons and 95% of the atoms' spin on six O, one O atom nearby moves 1.1 Å, and then has 1 O at 1.39 Å, while 5 other O atoms move 0.6 to 1.0 Å, and 6 atoms have between them formed 3 O–O bonds of 1.39 Å.", "Formation energy, not settled: 5.26 eV with the Fermi level in mid-gap (0.08 eV at the valence-band top and −3.69 eV at the conduction-band bottom), under the conditions of growth that favour the defect most, with a chemical potential, counted from the element at 0 K, of −9.66 eV for W, in equilibrium with O₂ gas at 1000 K and 1 bar, solid BaO from the Materials Project and solid SrO from the Materials Project. Under the conditions that favour it least, it costs 9.66 eV more. Where the energy is below zero, the defect would form until it had moved the Fermi level.", "At a charge of −2 the defect can capture a hole from the valence-band top, which frees 2.27 eV. Its luminescence isn't settled, since its levels aren't, so these numbers are only for information. The atoms then move, by 4.5 amu^½ Å in mass-weighted distance, and give 0.87 eV to phonons, so the emission peaks at 1.40 eV. Of that relaxation, 0.42 eV is the correction for the cell's size, mostly for the ions' polarisation beyond it. The motion and its forces are only those within the cell. By the forces that set off that motion, the phonons' mean energy is 46 meV, and so the Huang–Rhys factor is 19. That makes the band 0.47 eV wide at half its height in the cold, and 0.56 eV at 300 K. The two states' parabolas cross 0.57 eV up, which is the classical barrier to capture without light. Any error in HSE06's gap passes into these energies. This capture is at the level (−1/−2), 2.27 eV above the valence-band top and 2.03 eV below the conduction-band bottom. That isn't among the levels above, since the state at a charge of −1 misses being stable by 0.03 eV where it comes nearest. In that state, with one unpaired electron and 79% of the atoms' spin on three O, one O atom nearby moves 1.2 Å, and then has 1 O at 1.40 Å, while 2 other O atoms move 0.9 Å, and 4 atoms have between them formed 2 O–O bonds of 1.40 to 1.48 Å.", "At a charge of +4, +2, 0, −1, −2 and −4 at least one starting structure didn't settle, or rearranged the whole cell, and is left out. At a charge of −4 or above, the vacancy's holes can bond the anions around it in many ways. So further starting structures brought those anions together, or moved one towards the empty site. The most promising new structures, if any, were also relaxed in r²SCAN, and count where it finds them clearly lower. A still lower one isn't ruled out. The spin isn't settled, since with three unpaired electrons the charge of +3 lies only about 0.02 eV higher than with one. At a charge of −6 the correction for the cell's size is 5.0 eV. It takes the charge as a point, and hasn't been tested here at so high a charge, so what rests on that state is less sure than usual.", "These further numbers aren't settled. States at a charge of +4 and −4 aren't counted, since the whole cell rearranged. If they are counted, then by r²SCAN's own states, at +4, +3, +2, +1, 0, −1, −2, −3, −4, −5 and −6, (+1/−4) lies 2.01 eV below the conduction-band bottom, (−4/−6) lies 0.53 eV below the conduction-band bottom and the uncounted state at a charge of +4 misses being stable by 0.16 eV."], "on_the_method": {"known_error": "This sort of defect wasn't checked systematically, but donors' levels deeper than 0.1 eV were 0.4 eV from measured ones on average, and anion vacancies' 0.6 eV; formation energies were 0.5 eV off for Schottky and Frenkel pairs, nearly all in halides, and a like calculation of neutral oxygen vacancies was 0.8 eV off."}}, "run_times": {"this_property": ["Our DFT code, r²SCAN single point (10 atoms, 4×4×4 k-mesh): 9 s on 4 vCPUs (AMD EPYC).", "Our DFT code, HSE06 single point with band energies (10 atoms, 3×3×3 k-mesh, bands at 5 k-points): 32 s on 16 vCPUs (AMD EPYC).", "Our DFT code, r²SCAN single point with band energies (10 atoms, 5×5×5 k-mesh, bands at 4 k-points): 13 s on 4 vCPUs (AMD EPYC).", "Our DFT code, r²SCAN DFPT Γ-point phonons, permittivity and Born charges with their ground state (10 atoms, 4×4×4 k-mesh, further k-points of its own for the field's response): 24 s on 16 vCPUs (AMD EPYC).", "pydefect, finite-size charge corrections, 93 runs: 2 to 3 s each on 4 vCPUs, summing to 3.3 min.", "Its runs, timed or not, include those on the perfect crystal, and any on an element, but not those behind its hull of competing phases."]}}